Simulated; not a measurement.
{"formula": "ZnV2O6", "space_group": "C2/c", "property": "refractive index and optical absorption", "method": {"name": "r²SCAN by independent particles, moved to HSE06's gap, without excitons, local fields, phonons or spin–orbit coupling", "program": "dft", "known_error": "In our tests on 54 crystals with direct gaps over 1.2 eV, it missed the refractive index measured below the gap by 3% on average, while Abbe numbers were about a quarter too high, and absorption near the edge was often only half the measured."}, "notes": ["The onsets share the error of HSE06's gap. In our tests on 25 oxides of early transition metals to which it gave 2 to 4 eV, HSE06 missed the measured gap, mostly an edge of absorption, by 0.4 eV on average, and was usually too wide.", "Coordinates of k are in the reciprocal axes of the conventional cell.", "The remaining notes are on the crystal's structure and ground state.", "In our tests on thirteen oxides of pentavalent V, the gap in r²SCAN was from 13% narrower than the measured one to 30% wider, and more often wider."], "caution": "The crystal's structure or ground state is in some doubt; see the notes after the results.", "structure": {"cell": {"a": 10.151, "b": 8.349, "c": 4.954, "beta": 118.05}, "sites": [["Zn", "4e", 0, 0.2485, 0.25], ["V", "8f", 0.2443, 0.418, 0.0575], ["O", "8f", 0.1332, 0.4293, 0.556], ["O", "8f", 0.1344, 0.0735, 0.5564], ["O", "8f", 0.1382, 0.2491, 0.04]], "relaxed_in": "r²SCAN", "starting_structure": "a calculated one from the Open Quantum Materials Database"}, "values": {"refractive_index_at_long_wavelengths": 2.44, "electronic_permittivity": 5.97, "refractive_index_at_589_nm": 2.58, "refractive_index_at_589_nm_by_polarisation": {"at 29° from a": 2.4, "at 57° from c": 2.53, "along b": 2.78}, "birefringence_at_long_wavelengths": 0.321, "birefringence_at_589_nm": 0.385, "abbe_number": 14, "onset_of_direct_absorption_at_1_per_μm_eV": 3.82, "onset_above_band_gap_eV": 0.2, "onset_of_direct_absorption_at_10_per_μm_eV": 3.94, "direct_absorption_at_589_nm_per_μm": 0, "efficiency_of_an_ideal_solar_cell_0.5_μm_thick_by_direct_absorption_percent": 0.3}, "ground_state": {"method": "r²SCAN", "program": "dft", "energy_above_hull_meV_per_atom": 51, "magnetic_order": "none"}, "notes_on_the_results": {"notes": ["Every transition is moved up by 1.16 eV, which makes the least direct gap 3.66 eV, as in HSE06. The band gap in HSE06 is 3.62 eV, and without phonons nothing is absorbed between the two.", "The transition across r²SCAN's least direct gap, at a point near k = (0.15, 0, 0.23), is weak: its Kane energy 2|p|²/m is 0.01 eV, as a mean over polarisations. The first transition at that point whose mean Kane energy is 1 eV or more lies 0.75 eV higher.", "Some polarisation reaches 1 per μm at 3.78 eV, and at 3.96 eV all of them do, a spread of 0.18 eV. The first polarisation lies nearly perpendicular to the ab plane and the last at 6° from a, 77° apart.", "Up to 11 eV, the mean ε₂, smoothed by 0.1 eV, has peaks of 10 at 4.8 eV and 8.5 at 7.4 eV.", "The remaining notes are on the crystal's structure and ground state.", "Another structure of this formula, one from the Materials Project in space group C2/m, lies 46 meV per atom below the crystal."]}, "run_times": {"this_property": ["HSE06 single point with band energies (18 atoms, 45 k-points, bands at 9 k-points): 22 s on 16 vCPUs (AMD EPYC).", "r²SCAN single point with independent-particle optics (18 atoms, 96 k-points, 48-point k-mesh for the optics, 139 bands, k·p interpolation between the k-points): 75 s on 4 vCPUs (AMD EPYC).", "r²SCAN single point with independent-particle optics (18 atoms, 96 k-points, 1 k-point for the optics, 45 empty bands): 25 s on 4 vCPUs (AMD EPYC).", "Together these used 13 vCPU-minutes."]}}